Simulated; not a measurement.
{"material": "amorphous SiO₂/largely crystalline HfO₂ with an oxide layer of 50% Ag and 50% Sr, at 10.9×10¹⁴ cations/cm²", "family": "thinner and thicker dipole layers between amorphous silica and largely crystalline hafnia", "design": {"dopant": "Ag", "codopant": "Sr", "share": 50, "cations": 12}, "added_cations_1e14_per_cm2": {"Ag": 5.44, "Sr": 5.44}, "method": "Learned potentials made this structure. NEP89 quenched the two films, and PET-MAD relaxed them, and then, with every mass set to 25 u, melted the middle of the stack at 5000 K, held it at 3200 K for 4.5 ps, cooled it to 1400 K in 9 ps and then to 100 K, and relaxed it. r²SCAN at 500 eV (PAW, Γ point, dipole correction) then relaxed it for up to 12 steps, towards 0.12 eV/Å. Atoms tagged 0 stayed where the potentials put them, and those tagged 2 moved as one body. The undoped stacks' and crystalline oxides' values were calculated beforehand in the DFT code, with the same PAW files. A threshold shift is the vacuum step of a blank, which is the same stack with a layer of HfO₂, less this stack's. The blank's layer has as many cations as this one. What HSE06 adds to the blank is taken from a blank with eight. No cell was tested for whether bonds still join the silica to the hafnia.", "check_against_measurements": "At this dose the method failed its check. With La, Al and Y, mean shifts from the blank were 0.37 V off, where predicting no shift gives 0.29, though the three came out in the measured order. From the stack with no layer, which wasn't the check's zero, they were 0.20 V off. The measured values were interpolated or scaled from other doses, and the other elements and quantities are unchecked at this one. No measured shift was compared for Ag. Measured with Sr alone, in other stacks: the most negative of five caps of unknown dose (Kirsch et al., Applied Physics Letters, 2008), whose shifts were 0.25 to 0.6 V in size (Sivasubramani et al., VLSI Symposium 2007).", "limits": "There is no silicon channel, gate metal or fixed charge, and the layer was put at the interface by hand. The potentials have no explicit long-range electrostatics. PET-MAD's energies favour large dipoles more than r²SCAN's do, so it probably exaggerates differences between layers. The slab's free faces can set its gap. The melt's height is fixed by an assumed volume for each oxide, which the added thickness mostly repeats.", "note": "This is one small glass. Its step scatters from glass to glass by 0.6 to 1.2 V, depending on the layer, so only the mean of many is a prediction. A state's shares are as the DFT code divides it among the atoms, and another division would give other shares.", "zero_of_the_shifts": "The blank only adds HfO₂ to HfO₂, which should shift nothing, yet its vacuum step lies 0.41 ± 0.05 V from that of the stack with no layer, for an unknown cause. So the zero of these shifts is unsure by about that much, and those from the blank were mostly more negative than the measured ones.", "threshold_shift_of_all_cells_V": {"mean": -1.502, "standard_error": 0.084, "cells": 121, "mean_from_the_stack_with_no_layer": -1.075}, "r2SCAN": {"vacuum_step_hafnia_less_silica_eV": -0.783, "slab_gap_eV": 2.465, "highest_filled_state_shares": {"Si": 0.0, "O": 0.45, "Hf": 0.02, "Sr": 0.01, "Ag": 0.51}, "lowest_empty_state_shares": {"Si": 0.03, "O": 0.45, "Hf": 0.03, "Sr": 0.06, "Ag": 0.43}, "threshold_shift_V": -1.293, "largest_force_left_eV_per_angstrom": 0.08, "dopants": {"Ag": {"effective_coordination_number": 3.05, "oxygen_bond_angstrom": 2.283, "share_of_its_oxygens_on_Si": 0.62, "share_of_its_oxygens_on_Hf": 0.31}, "Sr": {"effective_coordination_number": 4.5, "oxygen_bond_angstrom": 2.48, "share_of_its_oxygens_on_Si": 0.5, "share_of_its_oxygens_on_Hf": 0.5}}, "Si_O_Si_bridges": 43, "oxygens_on_one_Si": 10, "O_O_bonds": 0}, "structure_from_the_learned_potentials": {"cell_angstrom": [10.5, 10.5, 30.0], "elements": "Si Si Si O O Si O Si O O O O O Si O Si O Si O O O Si O O Si O O O O O Si Si Si O Si Si O Si O O O O Si O Si O O O O O Si Si O O O Si Si O O O Si O O Si O O O O O O O O Hf O O O Hf O O O O O O O O O O O Hf Hf O O O O Hf O Hf Hf Hf Hf Hf O O O O Hf O Hf O Hf Hf O O O O Hf O O Hf O Hf Hf Hf O O Hf Hf O Hf Hf O O O O Hf O O O O O O O O O Sr Ag Sr O O Ag Sr Ag Sr O O O O Sr O Ag Sr O Ag O Ag", "tags": "100000100111101010100010000011111100110000011010001111111110111101101000122212212212222111111221112121211212122211211122211221112212212111221221111111111111111111111", "positions_angstrom": [[4.565, 9.647, 12.444], [4.351, 6.326, 8.872], [2.448, 8.462, 8.023], [2.838, 4.144, 6.183], [7.627, 9.33, 5.325], [5.653, 1.527, 7.773], [5.082, 0.874, 9.095], [7.677, 0.293, 6.02], [6.146, 0.677, 6.453], [3.656, 0.408, 12.978], [8.184, 9.667, 11.606], [4.034, 6.451, 10.481], [3.844, 8.176, 12.68], [7.079, 5.138, 6.126], [8.28, 0.693, 13.793], [1.261, 4.443, 6.433], [0.682, 2.19, 9.716], [0.442, 7.311, 6.374], [4.649, 9.624, 10.827], [1.574, 8.473, 6.64], [0.241, 3.421, 5.632], [9.214, 2.897, 5.948], [8.73, 5.348, 12.247], [8.537, 1.519, 5.289], [8.112, 7.9, 5.956], [5.745, 7.101, 8.714], [7.882, 7.853, 7.576], [10.353, 6.924, 7.825], [1.816, 4.26, 10.66], [0.229, 10.332, 10.927], [10.482, 7.702, 9.269], [9.202, 10.076, 10.447], [9.138, 5.63, 10.753], [10.382, 6.721, 10.577], [7.291, 6.694, 8.566], [4.309, 4.074, 6.862], [4.898, 1.305, 17.22], [7.704, 9.83, 13.186], [3.362, 9.729, 8.371], [4.557, 2.524, 7.174], [8.149, 4.062, 5.564], [8.451, 0.153, 7.438], [8.473, 1.536, 8.306], [9.356, 8.847, 9.419], [3.922, 10.472, 9.678], [7.405, 5.312, 7.717], [1.45, 8.366, 9.298], [3.285, 7.091, 7.938], [7.002, 2.208, 8.376], [9.685, 7.836, 5.521], [2.611, 1.659, 13.295], [2.017, 4.324, 12.309], [7.941, 6.403, 9.981], [2.557, 5.871, 12.562], [9.698, 4.277, 10.023], [8.522, 4.981, 15.939], [1.214, 1.094, 10.787], [8.772, 1.011, 9.808], [1.258, 1.544, 12.351], [4.376, 4.826, 8.296], [3.977, 6.584, 12.118], [6.026, 9.726, 13.126], [5.117, 5.885, 12.977], [0.703, 3.816, 9.553], [0.984, 4.418, 8.053], [2.711, 0.772, 10.342], [2.172, 1.527, 14.847], [9.368, 2.627, 7.546], [7.144, 5.802, 15.72], [7.318, 6.586, 5.391], [1.026, 5.926, 5.795], [5.529, 4.662, 5.936], [1.654, 10.023, 20.603], [3.951, 6.44, 22.888], [6.439, 1.194, 24.647], [3.952, 9.939, 22.89], [6.602, 3.14, 20.554], [6.481, 6.44, 22.691], [1.234, 6.436, 22.712], [5.26, 4.701, 21.058], [6.438, 4.691, 24.645], [3.639, 1.186, 24.708], [5.692, 1.186, 20.731], [8.878, 8.188, 24.711], [1.193, 4.686, 24.668], [6.438, 8.196, 24.641], [9.208, 2.933, 22.896], [2.987, 2.846, 18.935], [6.636, 9.727, 20.521], [3.959, 8.225, 18.998], [2.775, 1.227, 20.885], [0.094, 4.671, 21.083], [0.297, 3.013, 19.012], [6.48, 9.947, 22.687], [2.49, 6.437, 24.291], [5.616, 9.57, 18.884], [1.415, 6.488, 20.564], [9.416, 4.508, 19.364], [10.326, 1.185, 23.191], [9.7, 1.185, 19.066], [7.731, 9.938, 24.275], [3.546, 4.848, 16.955], [1.235, 9.938, 22.71], [8.244, 2.583, 19.544], [2.597, 4.732, 20.596], [2.49, 2.935, 24.291], [8.377, 10.275, 19.74], [10.323, 4.684, 23.194], [5.284, 8.161, 21.057], [7.731, 6.438, 24.278], [2.49, 9.937, 24.292], [9.208, 9.936, 22.894], [0.087, 8.193, 21.066], [3.044, 10.092, 18.98], [6.483, 2.936, 22.688], [1.642, 2.91, 20.594], [2.667, 6.521, 18.875], [7.73, 7.875, 20.211], [7.731, 2.934, 24.277], [3.638, 8.187, 24.707], [5.07, 4.689, 23.172], [3.914, 4.746, 18.93], [6.398, 6.42, 20.605], [1.235, 2.931, 22.709], [3.954, 2.938, 22.892], [9.439, 8.415, 19.25], [4.248, 1.251, 19.046], [5.534, 3.289, 18.913], [5.068, 8.191, 23.169], [5.071, 1.189, 23.171], [2.601, 8.213, 20.679], [1.194, 8.188, 24.668], [8.877, 4.684, 24.709], [10.381, 6.415, 19.091], [10.324, 8.187, 23.193], [7.778, 4.921, 20.474], [0.184, 1.209, 21.003], [0.363, 9.922, 18.987], [1.195, 1.189, 24.668], [8.881, 1.184, 24.71], [9.343, 1.215, 17.141], [9.208, 6.437, 22.899], [3.637, 4.689, 24.706], [5.32, 6.447, 18.913], [0.008, 6.739, 13.483], [7.145, 6.67, 13.451], [6.563, 7.813, 16.808], [8.269, 8.574, 14.049], [9.914, 5.682, 15.552], [2.913, 3.09, 16.045], [9.842, 9.761, 15.638], [0.112, 2.722, 15.934], [9.126, 2.945, 12.998], [0.668, 4.237, 13.131], [4.054, 8.212, 17.011], [8.43, 3.513, 15.206], [3.116, 3.168, 12.829], [1.278, 6.448, 16.831], [8.576, 4.602, 17.565], [3.19, 8.019, 14.972], [7.09, 2.388, 16.957], [1.042, 8.139, 15.141], [4.548, 5.412, 15.063], [8.86, 8.372, 17.413], [3.548, 10.408, 16.174]]}, "structure_after_r2SCAN": {"cell_angstrom": [10.5, 10.5, 30.0], "elements": "Si Si Si O O Si O Si O O O O O Si O Si O Si O O O Si O O Si O O O O O Si Si Si O Si Si O Si O O O O Si O Si O O O O O Si Si O O O Si Si O O O Si O O Si O O O O O O O O Hf O O O Hf O O O O O O O O O O O Hf Hf O O O O Hf O Hf Hf Hf Hf Hf O O O O Hf O Hf O Hf Hf O O O O Hf O O Hf O Hf Hf Hf O O Hf Hf O Hf Hf O O O O Hf O O O O O O O O O Sr Ag Sr O O Ag Sr Ag Sr O O O O Sr O Ag Sr O Ag O Ag", "tags": "100000100111101010100010000011111100110000011010001111111110111101101000122212212212222111111221112121211212122211211122211221112212212111221221111111111111111111111", "positions_angstrom": [[4.612, 9.628, 12.421], [4.351, 6.326, 8.872], [2.448, 8.462, 8.023], [2.838, 4.144, 6.183], [7.627, 9.33, 5.325], [5.653, 1.527, 7.773], [5.095, 0.869, 9.091], [7.677, 0.293, 6.02], [6.146, 0.677, 6.453], [3.706, 0.391, 12.944], [8.268, 9.652, 11.643], [4.033, 6.466, 10.46], [3.926, 8.158, 12.662], [7.079, 5.138, 6.126], [8.191, 1.008, 13.566], [1.261, 4.443, 6.433], [0.686, 2.229, 9.766], [0.442, 7.311, 6.374], [4.659, 9.612, 10.799], [1.574, 8.473, 6.64], [0.241, 3.421, 5.632], [9.214, 2.897, 5.948], [8.837, 5.531, 12.272], [8.537, 1.519, 5.289], [8.112, 7.9, 5.956], [5.745, 7.101, 8.714], [7.882, 7.853, 7.576], [10.353, 6.924, 7.825], [1.913, 4.316, 10.583], [0.263, 10.342, 10.893], [10.486, 7.746, 9.242], [9.225, 10.097, 10.451], [9.191, 5.711, 10.756], [10.438, 6.775, 10.549], [7.291, 6.694, 8.566], [4.309, 4.074, 6.862], [5.316, 1.756, 17.035], [7.73, 10.037, 13.175], [3.362, 9.729, 8.371], [4.557, 2.524, 7.174], [8.149, 4.062, 5.564], [8.451, 0.153, 7.438], [8.473, 1.536, 8.306], [9.359, 8.883, 9.397], [3.932, 10.472, 9.672], [7.405, 5.312, 7.717], [1.449, 8.402, 9.287], [3.285, 7.091, 7.938], [7.002, 2.208, 8.376], [9.685, 7.836, 5.521], [2.71, 1.669, 13.247], [2.156, 4.301, 12.227], [7.978, 6.426, 9.964], [2.738, 5.808, 12.572], [9.745, 4.331, 10.07], [8.854, 5.259, 15.784], [1.244, 1.108, 10.799], [8.776, 1.023, 9.808], [1.319, 1.493, 12.373], [4.376, 4.826, 8.296], [4.11, 6.6, 12.096], [6.076, 9.784, 13.074], [5.368, 5.943, 12.809], [0.735, 3.848, 9.566], [0.984, 4.418, 8.053], [2.73, 0.804, 10.307], [2.315, 1.645, 14.805], [9.368, 2.627, 7.546], [7.612, 6.259, 15.634], [7.318, 6.586, 5.391], [1.026, 5.926, 5.795], [5.529, 4.662, 5.936], [2.202, 10.396, 20.371], [4.556, 6.854, 22.66], [7.044, 1.607, 24.419], [4.556, 10.353, 22.662], [7.145, 3.552, 20.326], [7.086, 6.854, 22.463], [1.839, 6.85, 22.484], [5.824, 5.11, 20.852], [7.043, 5.105, 24.417], [4.244, 1.6, 24.48], [6.251, 1.606, 20.562], [9.483, 8.601, 24.483], [1.798, 5.1, 24.44], [7.043, 8.61, 24.413], [9.813, 3.347, 22.668], [3.553, 3.217, 18.771], [7.215, 10.143, 20.306], [4.524, 8.597, 18.783], [3.344, 1.588, 20.657], [0.674, 5.049, 20.86], [0.857, 3.411, 18.771], [7.085, 10.361, 22.459], [3.095, 6.851, 24.063], [6.122, 10.126, 18.718], [1.978, 6.891, 20.319], [9.943, 4.868, 19.178], [10.931, 1.598, 22.963], [10.27, 1.583, 18.803], [8.336, 10.352, 24.047], [3.872, 5.143, 16.765], [1.84, 10.352, 22.482], [8.809, 2.954, 19.371], [3.154, 5.159, 20.327], [3.095, 3.349, 24.063], [8.94, 10.672, 19.482], [10.928, 5.098, 22.965], [5.864, 8.578, 20.817], [8.336, 6.851, 24.05], [3.095, 10.351, 24.064], [9.812, 10.349, 22.666], [0.663, 8.62, 20.823], [3.556, 10.442, 18.736], [7.088, 3.35, 22.46], [2.2, 3.301, 20.36], [3.163, 6.98, 18.586], [8.253, 8.281, 19.892], [8.336, 3.348, 24.049], [4.243, 8.601, 24.479], [5.674, 5.103, 22.944], [4.442, 5.133, 18.677], [6.95, 6.819, 20.376], [1.84, 3.345, 22.481], [4.559, 3.352, 22.664], [10.004, 8.82, 19.022], [4.778, 1.57, 18.898], [6.095, 3.722, 18.683], [5.673, 8.605, 22.941], [5.676, 1.603, 22.943], [3.183, 8.595, 20.479], [1.799, 8.602, 24.44], [9.482, 5.098, 24.481], [10.886, 6.783, 18.911], [10.929, 8.601, 22.965], [8.328, 5.322, 20.275], [0.761, 1.618, 20.765], [0.922, 10.332, 18.752], [1.8, 1.602, 24.44], [9.486, 1.597, 24.482], [9.864, 1.574, 16.892], [9.813, 6.85, 22.671], [4.242, 5.102, 24.478], [5.819, 6.819, 18.727], [0.378, 6.8, 13.273], [7.305, 6.948, 13.4], [7.232, 8.381, 16.463], [8.339, 8.958, 14.216], [10.321, 5.731, 15.298], [3.285, 3.23, 15.993], [10.432, 10.116, 15.371], [0.479, 3.239, 15.561], [9.065, 3.14, 12.881], [0.785, 4.197, 13.009], [4.809, 8.655, 16.801], [8.517, 3.84, 15.052], [3.241, 3.121, 12.668], [1.536, 6.616, 16.666], [9.06, 4.926, 17.399], [3.398, 8.392, 15.315], [7.553, 2.629, 16.828], [1.394, 8.265, 14.83], [4.876, 5.69, 14.939], [9.574, 8.719, 17.157], [4.045, 10.86, 15.985]]}, "run_times": ["melt and quench of 2 cells with the learned potential PET-MAD, 64 runs (165 atoms): 2,866 to 7,043 s each on 4 vCPUs (AMD EPYC, Intel Xeon).", "r²SCAN relaxation, 124 runs (165 atoms): 115 to 1,288 s each on 16 vCPUs (AMD EPYC, Intel Xeon).", "HSE06 single point, 4 runs (165 atoms): 513 to 999 s each on 16 vCPUs (AMD EPYC, Intel Xeon)."]}